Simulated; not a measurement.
{"property": "capture of carriers at a defect's level", "host": "monoclinic ZrO₂", "formula": "ZrO2", "space_group": "P2_1/c", "defect": "C on a site of O", "symbol": "C_O", "level": "(+3/+2)", "lies_on": "site 2 of O's 2 kinds (3 Zr at a mean 2.09 Å in the crystal)", "series": ["Capture at the levels of C_O in monoclinic ZrO₂", "Capture at the (+3/+2) level of C_O in monoclinic ZrO₂, alone and with a neighbouring defect", "Capture at the (+3/+2) level of defects on a site of O in monoclinic ZrO₂", "Capture at the (+3/+2) level of C on an anion's site, in several hosts"], "method": "Every value is calculated by DFT, and not measured, in our plane-wave PAW DFT code. Each is under its method's name: the screened hybrid HSE06; DD-r²SCAN, which is r²SCAN with a share of 1/ε∞ = 0.206 of unscreened exact exchange; the middle-range hybrid HISS; or plain r²SCAN, whose gap is too narrow. The cell has 144 sites, on r²SCAN's lattice, with one mean-value k-point and smooth cutoffs centred on 510 eV (HSE06 and HISS) and 540 eV (DD-r²SCAN and r²SCAN). Each charge's start came from a search of many sites, shapes and spins in r²SCAN and HSE06, on an earlier build. HSE06 relaxed those starts. To find two states that a downhill path joins, one charge's structure is then given the other charge and relaxed. Each method relaxed both states at those spins, and followed each along the line through the minima, with closed shells kept unpolarised. Lower electronic states were searched for at both minima's structures, and not at the other points. The points take a looser SCF tolerance than the default, which moved a test's energy by under 0.2 meV. Where the carrier leaves its orbital on the defect, the difference of the two curves is extended as a straight line. Levels have Kumagai and Oba's correction (Phys. Rev. B 89, 195205), and count from that method's own band edges. The ions beyond the cell are added, as a second vibration that a point charge displaces, to the relaxation energies, Huang–Rhys factors, light, barriers and cross-sections. Cross-sections follow Alkauskas, Yan and Van de Walle (Phys. Rev. B 90, 075202), on each method's anharmonic curves. All take HSE06's electron–phonon coupling with the bands within 26 meV of the edge, uncorrected for the cell's charge, and a point charge's Sommerfeld factor at HSE06's harmonic mean mass. That analysis is by our own code. There is no spin–orbit coupling, dispersion term, vibrational entropy or narrowing of the gap by vibrations.", "lab_check": {"result": "This kind missed most of the marks that were set before it was compared with measurements. Only its levels passed. The figures are HSE06's, mostly for Si, Ge and GaN, and no gate oxide or silicon nitride was checked.", "levels": "Passed in HSE06 and DD-r²SCAN, and missed in the other two. 55 of 57 were found, and missed by 0.13 eV on average (10% of the gap), and by up to 0.67. DD-r²SCAN's missed by 0.13, HISS's by 0.18 and r²SCAN's by 0.28. Differences within a host missed by 0.14 eV, which is 90% of their mean size, though those over 0.2 eV had the right sign in 93% of pairs. The only three in oxides (Ga₂O₃ and ZnO) were all about 0.4 eV too shallow (34 to 71% of their depth). HSE06's gaps of GaN and AlN are 8% too narrow, and the other hybrids' 5 to 16% too wide. Oxides' gaps may be further off.", "relaxation_energies": "Missed. 20 were too large by 0.17 eV on average (53% of the measured mean), as an offset and not a factor, and the other hybrids' were larger still. In GaN about 0.07 eV of that comes from how the measured ones are defined. Changes within a host were good to 28%, and those over 0.1 eV had the right sign in 96% of pairs. Ten phonon energies were 37% too low, largely as they leave out the ions beyond the cell.", "light": "Missed. All 16 energies were too low, by 0.45 eV on average (17%; DD-r²SCAN's missed by 12% and HISS's by 11%) and by up to 1.3 in ZnO, though changes over 0.2 eV within a host all had the right sign. Ten widths in GaN were within 11% on average, but their order was unreliable.", "cross_sections": "Missed badly. 30 of 44 got a value. The 16 that release under three times their relaxation energy were off by a median factor of 10, and by up to 10⁵. The other 14 were off by a median factor of about 6,000, and by up to 10¹⁰ or more, nearly all too low, as were all 7 at attractive centres.", "barriers": "Missed. The cross-sections' own had a value for only 11, which missed by 0.02 eV on average, or as much as their size. Of the 16 classical barriers on the curves, 8 were under 0.1 eV, and the rest were 0.12 to 2.3 eV. So a high barrier or a small cross-section here doesn't show that the real capture is slow."}, "known_error": "A random sample, of 69 levels of 25 defects, was repeated in HSE06 in a cell about twice as large, at one k-point. In gaps over 2 eV the levels moved by 0.3% of the gap on average, the relaxation energies by 1.5% of their mean and the barriers by 5% of theirs. In narrower gaps those were 1.3%, 7% and 27%, the last mostly in a few cases. Cross-sections typically moved under twofold, but at worst by over 10⁵ (in Ge). By the later, fuller set of those repeats, about one in nine distances between the minima, and one in seven Huang–Rhys factors, moved by 10% or more. Searching 26 crossings in all coordinates changed their barriers by about 20% of their mean, and lowered 5 by over 0.1 eV. In a small cell, VASP's HSE06 repeated 172 sums of the two relaxation energies to 0.3% of their mean in the wider gaps, and to 0.5% in the narrower. In one more it ended in another electronic state, and was 55% higher. A barrier that rests on an extended curve is rough. Searching 61 defects again, with three times the random moves, found a lower state at 7 of their 183 stable charges (4%).", "definitions": "Q is the mass-weighted distance along the straight line from the higher charge's minimum (x = 0) to the lower's (x = 1). A charge's relaxation energy is its energy at the other's structure above its own minimum. Its phonon energy is from the cell's curvature along Q about that minimum, and its Huang–Rhys factor counts the phonons in its relaxation. A barrier on the curves is the least classical energy at which the two states meet, with the carrier at its band's edge. Tunnelling or a crossing off the line can make a real activation energy far lower, and a repulsive centre's field adds to it. Marcus's is (released − λ)²/4λ, for the mean relaxation energy λ, where the two are within twofold. A capture is inverted if it releases more than the final charge's relaxation energy. Light's energies are vertical ones, between the level and that band's edge. They're given where they lie in the gap and both charges keep the carrier on the defect, and don't show that it glows. A width is at half height, for a Gaussian. It takes one vibration along the line for all those in the cell, and so is narrower than they would give wherever soft and stiff ones both take part. A cross-section is for direct capture by many phonons alone, into one final structure, and is the coefficient over √(3kT/m), with the density-of-states mass. It leaves out capture through excited or hydrogen-like states, other vibrations, Auger capture and light, so a real one can be far larger. The carrier is taken to be in its band, though many oxides trap holes by themselves. A host's atom between the sites, with an empty site beside it, has sometimes just swung aside by about 1 Å, with its bonds whole. A small v is a vacancy.", "notes_with_values_in_HSE06_unless_they_name_another_method": ["In this host HSE06 traps a hole with no defect, about 0.18 eV from its band's edge. So a defect binds one only by as much as its level is deeper than that.", "Some of these results are doubtful; see the notes after them."], "band_gap_eV": {"HSE06": 5.29, "DD-r²SCAN": 6.01, "HISS": 6.14, "r²SCAN": 4.15}, "level_above_valence_band_eV": {"HSE06": 3.09, "DD-r²SCAN": 3.32, "HISS": 3.56, "r²SCAN": 2.26}, "distance_between_the_minima_u½Å": {"HSE06": 5.92, "DD-r²SCAN": 5.92, "HISS": 5.92, "r²SCAN": 5.82}, "longest_move_of_an_atom_Å": {"HSE06": 1.03, "DD-r²SCAN": 1.02, "HISS": 1.03, "r²SCAN": 1.0}, "part_of_each_relaxation_energy_from_ions_beyond_the_cell_eV": 0.27, "states": [{"charge": 3, "net_spin_μB": 1, "structure_in_HSE06": "One C lies between the sites, with 2 O at 1.37 to 1.38 Å and 3 Zr at 2.33 to 2.64 Å. A 3-fold site of O is empty, 1.05 Å from the C. Of the host's other atoms, these have drawn apart: Zr–O from 2.16 to 3.12 Å.", "relaxation_energy_eV": {"HSE06": 2.07, "DD-r²SCAN": 2.08, "HISS": 2.22, "r²SCAN": 1.89}, "phonon_energy_meV": {"HSE06": 82, "DD-r²SCAN": 80, "HISS": 85, "r²SCAN": 76}, "Huang_Rhys_factor": {"HSE06": 25.0, "DD-r²SCAN": 26.0, "HISS": 26.0, "r²SCAN": 24.0}}, {"charge": 2, "net_spin_μB": 2, "structure_in_HSE06": "One C lies 0.99 Å from a 3-fold site of O, with 1 O at 1.31 Å and 3 Zr at 2.37 to 2.45 Å. Of the host's other atoms, these have drawn apart: Zr–O from 2.16 to 2.93 Å.", "relaxation_is_a_rough_one_from_an_extended_curve_in": "HSE06, DD-r²SCAN, HISS and r²SCAN", "relaxation_energy_eV": {"HSE06": 3.44, "DD-r²SCAN": 3.73, "HISS": 4.04, "r²SCAN": 3.1}, "phonon_energy_meV": {"HSE06": 33, "DD-r²SCAN": 33, "HISS": 34, "r²SCAN": 32}, "Huang_Rhys_factor": {"HSE06": 100.0, "DD-r²SCAN": 110.0, "HISS": 110.0, "r²SCAN": 92.0}}], "electron_capture": {"reaction": "C_O(+3) + e⁻ → C_O(+2)", "centre": "attractive", "energy_released_eV": {"HSE06": 2.2, "DD-r²SCAN": 2.69, "HISS": 2.58, "r²SCAN": 1.89}, "barrier_rests_on_an_extended_curve_in": "HSE06, DD-r²SCAN, HISS and r²SCAN", "barrier_on_the_curves_eV": {"HSE06": "0.1 to 0.4, by where the extension begins", "DD-r²SCAN": "0.1 to 0.2, by where the extension begins", "HISS": "0.2 to 0.4, by where the extension begins", "r²SCAN": "0.2 to 0.4, by where the extension begins"}, "Marcus's_barrier_eV": {"HSE06": 0.03, "DD-r²SCAN": 0.0, "HISS": 0.02, "r²SCAN": 0.04}, "absorbed_light_that_frees_the_carrier_eV": {"HSE06": 4.27, "DD-r²SCAN": 4.78, "HISS": 4.8, "r²SCAN": 3.78}, "no_cross_section": "The curves give none."}, "hole_capture": {"reaction": "C_O(+2) + h⁺ → C_O(+3)", "centre": "repulsive", "energy_released_eV": {"HSE06": 3.09, "DD-r²SCAN": 3.32, "HISS": 3.56, "r²SCAN": 2.26}, "barrier_rests_on_an_extended_curve_in": "r²SCAN", "barrier_on_the_curves_eV": {"HSE06": "not found, as the level stops moving", "DD-r²SCAN": "not found, as the level stops moving", "HISS": "not found, as the level stops moving"}, "Marcus's_barrier_eV": {"HSE06": 0.01, "DD-r²SCAN": 0.01, "HISS": 0.01, "r²SCAN": 0.01}, "emitted_light_eV": {"HSE06": 1.02, "DD-r²SCAN": 1.23, "HISS": 1.33, "r²SCAN": 0.37}, "doubts_on_the_cross_section": "In r²SCAN the curves cross close to the minimum at which the coupling was taken, where a coupling that is linear in the move vanishes, so the cross-section may be off tenfold or more, mostly by being too small. A point charge overstates the repulsion of so heavy or weakly screened a carrier.", "direct_multiphonon_cross_section_at_300_K_cm²": {"r²SCAN": 3e-22}, "in_HSE06": {"coupling_eV_per_u½Å": 0.01, "coupling_taken_at": "C_O(+2)", "Sommerfeld_factor_at_300_K": 2.9e-05}}, "agreement_between_methods": {"the_level_lies": {"in the gap's upper half": "HSE06, DD-r²SCAN, HISS and r²SCAN"}, "the_electron's_capture_is": {"not inverted": "HSE06, DD-r²SCAN, HISS and r²SCAN"}, "the_hole's_capture_is": {"inverted": "HSE06, DD-r²SCAN, HISS and r²SCAN"}, "range_of_λ_among_the_hybrids_as_percent_of_its_mean": 13}, "atoms_in_HSE06": {"orbital_that_takes_the_carrier": "By Löwdin's projections at x = 0.44 and one k-point, which can make like atoms differ, it has 36% on C1 (mostly p), 17% on O2 (mostly p), 13% on Zr2 (mostly d), 6% on Zr1 (mostly d) and 5% on O1 (mostly p), and 1% on the half of the atoms that is furthest from the defect.", "bonds_and_near_distances_that_change_most_Å_from_+3_to_+2": ["O2–C1 1.381 → 2.709", "Zr4–O2 2.650 → 2.136", "Zr5–O2 2.453 → 2.041", "Zr2–C1 2.641 → 2.397", "Zr6–O1 3.122 → 2.929", "Zr5–O8 2.126 → 2.298"], "columns": "atom | place at x = 0, in Å from the defect's middle | move to x = 1, in Å | moments at x = 0 and 1, in μB | Bader charges likewise", "nearest_atoms": ["C1 | -0.24 0.43 0.17 | 0.09 -0.21 0.29 | 0.40 0.95 | 0.55 -0.01", "O1 | -0.19 0.58 1.53 | -0.01 -0.15 0.22 | 0.12 0.29 | -1.29 -1.31", "O2 | -0.42 1.60 -0.55 | 0.21 0.71 -0.72 | 0.10 0.05 | -1.28 -1.32", "Zr1 | -1.58 -1.55 -0.47 | 0.01 0.00 0.03 | 0.09 0.14 | 2.66 2.66", "Zr2 | 1.10 -1.23 1.73 | 0.05 -0.07 0.05 | 0.02 0.14 | 2.70 2.65", "Zr3 | 1.70 1.10 -0.93 | -0.19 0.07 -0.01 | 0.14 0.14 | 2.62 2.68", "O3 | -0.69 -2.11 1.40 | 0.02 -0.08 0.02 | 0.00 0.03 | -1.34 -1.34", "O4 | 2.53 -0.01 0.69 | -0.04 0.01 0.03 | 0.01 0.04 | -1.39 -1.39", "O5 | -2.70 0.05 0.77 | 0.00 0.00 0.02 | 0.02 0.04 | -1.37 -1.37", "O6 | 0.66 0.36 -2.63 | -0.08 -0.10 0.05 | 0.00 0.00 | -1.35 -1.35", "O7 | -0.25 -2.91 -1.20 | 0.01 0.01 0.00 | 0.00 0.01 | -1.34 -1.34", "Zr4 | -1.07 1.41 -3.11 | 0.02 0.11 0.04 | 0.01 0.00 | 2.73 2.74", "Zr5 | -1.54 3.77 -0.35 | 0.08 -0.07 -0.11 | 0.01 0.01 | 2.73 2.73", "Zr6 | 0.61 1.19 4.49 | 0.00 -0.02 -0.02 | 0.00 0.01 | 2.72 2.72", "O8 | -2.60 5.25 0.75 | -0.02 0.02 0.02 | 0.00 0.00 | -1.37 -1.39"]}, "curves_in_HSE06": {"columns": "x | Q in u½Å | the cell's energy in eV above its own minimum, of C_O(+3) | of C_O(+2). Brackets mark a point that the curve leaves out, as one charge's electrons are changing their state there or before it, and a dash one that wasn't obtained.", "points": ["-0.24 | -1.43 | 2.667 | (4.530)", "-0.19 | -1.14 | 1.450 | (3.316)", "-0.14 | -0.82 | 0.620 | (2.488)", "-0.11 | -0.63 | 0.338 | (2.207)", "0.00 | 0.00 | 0.000 | (1.871)", "0.11 | 0.66 | 0.184 | (2.043)", "0.22 | 1.32 | 0.521 | (2.137)", "0.33 | 1.97 | 0.841 | 1.863", "0.44 | 2.63 | 1.089 | 1.378", "0.56 | 3.29 | 1.273 | 0.900", "0.67 | 3.95 | 1.417 | 0.509", "0.78 | 4.61 | 1.545 | 0.226", "0.89 | 5.26 | 1.674 | 0.056", "1.00 | 5.92 | 1.802 | 0.000", "1.17 | 6.96 | 2.046 | 0.138", "1.37 | 8.09 | (2.533) | 0.599", "1.56 | 9.23 | – | 1.403", "1.76 | 10.42 | – | 2.608"]}, "host_crystal": {"primitive_cell_Å": ["5.1534 0.0000 -0.0098", "0.0000 5.2249 0.0000", "-0.8617 0.0000 5.2606"], "supercell_matrix": [[-1, -2, -1], [1, -2, 1], [-2, 1, 1]], "nearest_image_Å": 12.5, "means_over_directions_in_r²SCAN": {"optical_permittivity": 4.86, "static_permittivity": 20.1, "mean_longitudinal_optical_phonon_meV": 87}, "masses_of_one_band_and_valley_in_HSE06": {"electron": {"density_of_states": 3.1, "harmonic_mean": 1.4}, "hole": {"density_of_states": 3.3, "harmonic_mean": 2.6}}}, "notes_on_the_results": {"notes_with_values_in_HSE06_unless_they_name_another_method": ["In C_O(+3), C has left its site.", "C_O(+2) is never the lowest charge (a negative U), by at least 0.11 eV: +3 and -2 are equal at 2.99 eV from the valence band's edge, though their lowest states and its own aren't all on one kind of site.", "In the search for starts C_O(+2) had another spin within 0.1 eV, so its spin is undecided.", "When the lowest C_O(+3) was given an electron, it relaxed to a state 1.44 eV above the lowest C_O(+2).", "In HSE06, DD-r²SCAN and HISS the level stops moving along the line before it reaches the valence band. An excited state, which an extended curve may follow, or other motions could still take it there, so this doesn't show that holes are captured slowly.", "In HSE06, DD-r²SCAN, HISS and r²SCAN the carrier changes its orbital on the defect between the minima. The curves keep to one orbital, so barriers beyond that change are less sure.", "In HSE06, DD-r²SCAN, HISS and r²SCAN an atom moves by over 0.6 Å, so one straight vibration describes the change only roughly."]}, "run_times": ["HSE06 relaxation and search for lower electronic states in our DFT code, 4 runs (144 atoms): 25 to 50 s each on one H100.", "HSE06 in our DFT code: both charges' relaxations, the points of both curves, and the searches for lower electronic states (144 atoms): 344 s on one H100.", "HSE06 relaxation of the perfect supercell, and band edges in the primitive cell, in our DFT code (144 atoms): 16 s on one H200.", "HSE06 electron–phonon couplings with the band edges in our DFT code (144 atoms): 98 s on one H100.", "DD-r²SCAN in our DFT code: both charges' relaxations, the points of both curves, and the searches for lower electronic states (144 atoms): 340 s on one H100.", "DD-r²SCAN relaxation of the perfect supercell, and band edges in the primitive cell, in our DFT code (144 atoms): 24 s on one H200.", "HISS in our DFT code: both charges' relaxations, the points of both curves, and the searches for lower electronic states (144 atoms): 371 s on one H100.", "HISS relaxation of the perfect supercell, and band edges in the primitive cell, in our DFT code (144 atoms): 33 s on one H200.", "r²SCAN in our DFT code: both charges' relaxations, the points of both curves, and the searches for lower electronic states (144 atoms): 1,262 s on 32 vCPUs (AMD EPYC 9755).", "r²SCAN relaxation of the perfect supercell, and band edges in the primitive cell, in our DFT code (144 atoms): 12 s on 32 vCPUs (AMD EPYC)."]}